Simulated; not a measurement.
{"formula": "Ba5GaAt5", "space_group": "C2/m", "property": "electric field gradients and quadrupole couplings", "method": {"name": "r²SCAN+rVV10", "program": "dft", "known_error": "In our tests on 74 crystals, 83 quadrupole couplings of various elements lay typically 10% from the measured ones, and within 25% four times in five, though small ones can be far off."}, "notes": ["The gradients are for atoms at rest. Vzz is the tensor's principal value of largest size. A coupling is the size of eQVzz/h, for the isotope's tabulated quadrupole moment Q (Stone, IAEA, INDC(NDS)-0833, 2021). A site's number counts its element's sites in the structure's order.", "Spin–orbit coupling is left out, which can move the gradients at and beside At. In our tests it moved some heavy elements' by next to nothing, and Bi's in Bi₂Se₃ by over half.", "We haven't compared a gradient at At1, At2 and At3 with measurement, so the known error doesn't cover it.", "The remaining notes are on the crystal's structure and ground state.", "Nearly all the compounds of At from which the hull is built are copies of like elements' compounds, so a missing competing phase is likelier than usual.", "Spin–orbit coupling, left out unless a result names it, is strong in At. In our r²SCAN tests it raised four astatides' formation energies by 0.2 eV per At atom, lowered KAtF₄'s by as much, and narrowed the astatides' gaps by up to 0.9 eV."], "caution": "The crystal's structure or ground state is in some doubt; see the notes after the results.", "structure": {"cell": {"a": 16.187, "b": 7.071, "c": 10.14, "beta": 109.38}, "sites": [["Ba", "2a", 0, 0, 0], ["Ba", "4i", 0.3504, 0, 0.1489], ["Ba", "4i", 0.3511, 0, 0.6937], ["Ga", "2b", 0, 0.5, 0], ["At", "2d", 0, 0.5, 0.5], ["At", "4i", 0.1636, 0, 0.817], ["At", "4i", 0.1858, 0, 0.3375]], "relaxed_in": "r²SCAN+rVV10", "starting_structure": "a guess, made by putting other elements into another crystal's structure, with its cell estimated from like compounds, by learned potentials and a fit to DFT's volumes"}, "values": {"sites": {"Ba1": {"Vzz_1e21_V_per_m2": -17.6, "asymmetry": 0.05, "isotope": "137Ba", "quadrupole_coupling_size_MHz": 100, "highest_NQR_line_MHz": 50.2}, "Ba2": {"Vzz_1e21_V_per_m2": -8.13, "asymmetry": 0.09, "isotope": "137Ba", "quadrupole_coupling_size_MHz": 46.4, "highest_NQR_line_MHz": 23.2}, "Ba3": {"Vzz_1e21_V_per_m2": -7.84, "asymmetry": 0.06, "isotope": "137Ba", "quadrupole_coupling_size_MHz": 44.7, "highest_NQR_line_MHz": 22.4}, "Ga": {"Vzz_1e21_V_per_m2": 2.23, "asymmetry": 0.39, "Vzz_axis": "along b (towards a neighbouring Ba)", "isotope": "69Ga", "quadrupole_coupling_size_MHz": 9.22, "highest_NQR_line_MHz": 4.73}, "At1": {"Vzz_1e21_V_per_m2": -17.9, "asymmetry": 0.34}, "At2": {"Vzz_1e21_V_per_m2": -4.77, "asymmetry": 0.51}, "At3": {"Vzz_1e21_V_per_m2": -5.13, "asymmetry": 0.5}}}, "ground_state": {"method": "r²SCAN+rVV10", "program": "dft", "energy_above_hull_meV_per_atom": 21, "magnetic_order": "none"}, "notes_on_the_results": {"notes": ["By Löwdin's projections, Ga's p orbital along the axis of Vzz holds 0.89 electrons, and the two across it 0.92 each on average. These counts move charge from anions to cations, so they compare only between sites with like neighbours, and to about 0.03 electron. In our tests an imbalance of under 0.2 electron followed the gradient poorly.", "At Ba1, Ba2, Ba3, At1, At2 and At3, a coarser mesh of k-points may change the gradient by up to a quarter, or by 0.04 × 10²¹ V/m² where it is small.", "The remaining notes are on the crystal's structure and ground state.", "The ground state's bands, in r²SCAN+rVV10, touch or overlap only slightly, and that functional can close a real gap."]}, "run_times": {"this_property": ["r²SCAN+rVV10 single point with electric field gradients, 2 runs (11 atoms): 36 s (200 k-points) and 51 s (392 k-points) on 16 vCPUs (Intel Xeon).", "r²SCAN+rVV10 single point (11 atoms, 200 k-points): 64 s on 16 vCPUs (Intel Xeon).", "Together these used 40 vCPU-minutes."]}}